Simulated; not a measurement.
{"series": "Capture at the levels of La_Hf–N_O in Hf₀.₅Zr₀.₅O₂ in hafnia's polar orthorhombic form, with Hf and Zr in alternate (001) planes", "what_changes": "the charge", "about": "These values are gathered from the members' own records, and the series may have further members that aren't given here. A pair of members is compared in the methods that have both. The methods disagree on it if two put it in opposite orders, each by more than any stated margin, and it's otherwise too close to tell if one is within that margin. Signs are counted likewise. A percentage is null where the mean size is within the margin. Agreement between methods doesn't show that they're right.", "quantities": [{"quantity": "the level above the valence band, in eV", "methods_and_checks": ["DFT, in supercells of 120 to 224 sites, with the screened hybrid HSE06, r²SCAN with 1/ε∞ of exact exchange (DD-r²SCAN), the middle-range hybrid HISS and plain r²SCAN. Each has its own band edges and its own curves, along the line between the two charges' minima. A small v is a vacancy. HSE06's levels passed their lab check, missing 55 measured ones, mostly in Si, Ge and GaN, by 0.13 eV on average (10% of the gap), while HISS's and r²SCAN's failed it. HSE06's differences within a host missed by 0.14 eV, nearly their own mean size, its only three in oxides were about 0.4 eV too shallow, and no gate oxide or silicon nitride was checked."], "members": [{"member": "(+3/+2)", "note": "It lies on site 4 of O's 4 kinds (2 Hf and 2 Zr at a mean 2.19 Å in the crystal). +3 is never the stable charge. Its own record has further notes. In La_Hf–N_O(+3), N has left its site. In La_Hf–N_O(+2), N has left its site.", "HSE06": 1.18, "DD-r²SCAN": 1.53, "HISS": 1.68, "r²SCAN": 0.44}, {"member": "(+2/+1)", "note": "It lies on site 4 of O's 4 kinds (2 Hf and 2 Zr at a mean 2.19 Å in the crystal). +1 is never the stable charge. Its own record has further notes. In La_Hf–N_O(+2), N has left its site. In La_Hf–N_O(+1), N has left its site.", "HSE06": 1.98, "DD-r²SCAN": 2.15, "HISS": 2.46}, {"member": "(+1/0)", "note": "It lies on site 4 of O's 4 kinds (2 Hf and 2 Zr at a mean 2.19 Å in the crystal). +1 is never the stable charge. Its own record has further notes. In La_Hf–N_O(+1), N has left its site.", "HSE06": 1.93, "DD-r²SCAN": 2.32, "HISS": 2.53, "r²SCAN": 1.13}, {"member": "(0/-1)", "note": "It lies on site 4 of O's 4 kinds (2 Hf and 2 Zr at a mean 2.19 Å in the crystal). -1 is never the stable charge. Its own record has further notes.", "HSE06": 2.52, "DD-r²SCAN": 2.71, "HISS": 3.04, "r²SCAN": 1.59}, {"member": "(-1/-2)", "note": "It lies on site 4 of O's 4 kinds (2 Hf and 2 Zr at a mean 2.19 Å in the crystal). -1 is never the stable charge. Its own record has further notes.", "HSE06": 2.19, "DD-r²SCAN": 2.66, "HISS": 2.9, "r²SCAN": 1.5}]}, {"quantity": "the mean of the two charges' relaxation energies, in eV", "methods_and_checks": ["DFT, in supercells of 120 to 224 sites, with the screened hybrid HSE06, r²SCAN with 1/ε∞ of exact exchange (DD-r²SCAN), the middle-range hybrid HISS and plain r²SCAN. Each has its own band edges and its own curves, along the line between the two charges' minima. A small v is a vacancy. These missed their lab check: 20 in HSE06, mostly in GaN, were too large by 0.17 eV on average (53% of their mean), as an offset and not a factor, though changes within a host were good to 28%."], "members": [{"member": "(+3/+2)", "note": "It lies on site 4 of O's 4 kinds (2 Hf and 2 Zr at a mean 2.19 Å in the crystal). +3 is never the stable charge. Its own record has further notes. In La_Hf–N_O(+3), N has left its site. In La_Hf–N_O(+2), N has left its site. r²SCAN's rests on an extended curve.", "HSE06": 1.31, "HISS": 1.48, "r²SCAN": 1.11}, {"member": "(+2/+1)", "note": "It lies on site 4 of O's 4 kinds (2 Hf and 2 Zr at a mean 2.19 Å in the crystal). +1 is never the stable charge. Its own record has further notes. In La_Hf–N_O(+2), N has left its site. In La_Hf–N_O(+1), N has left its site. HSE06's, DD-r²SCAN's, HISS's and r²SCAN's rest on an extended curve.", "HSE06": 3.17, "DD-r²SCAN": 3.32, "HISS": 3.61, "r²SCAN": 2.73}, {"member": "(+1/0)", "note": "It lies on site 4 of O's 4 kinds (2 Hf and 2 Zr at a mean 2.19 Å in the crystal). +1 is never the stable charge. Its own record has further notes. In La_Hf–N_O(+1), N has left its site.", "HSE06": 1.54, "DD-r²SCAN": 1.6, "HISS": 1.7, "r²SCAN": 1.35}, {"member": "(0/-1)", "note": "It lies on site 4 of O's 4 kinds (2 Hf and 2 Zr at a mean 2.19 Å in the crystal). -1 is never the stable charge. Its own record has further notes. r²SCAN's rests on an extended curve.", "HSE06": 2.9, "DD-r²SCAN": 3.04, "HISS": 3.27, "r²SCAN": 2.66}, {"member": "(-1/-2)", "note": "It lies on site 4 of O's 4 kinds (2 Hf and 2 Zr at a mean 2.19 Å in the crystal). -1 is never the stable charge. Its own record has further notes.", "HSE06": 1.06, "DD-r²SCAN": 1.11, "HISS": 1.17, "r²SCAN": 0.95}]}, {"quantity": "the classical barrier to capturing an electron, in eV, where the level is in the gap and the curves give one under 2.5", "methods_and_checks": ["DFT, in supercells of 120 to 224 sites, with the screened hybrid HSE06, r²SCAN with 1/ε∞ of exact exchange (DD-r²SCAN), the middle-range hybrid HISS and plain r²SCAN. Each has its own band edges and its own curves, along the line between the two charges' minima. A small v is a vacancy. These missed their lab check: half of 16 in HSE06 were 0.12 to 2.3 eV where the measured activation energy is under 0.09, so a high one doesn't show that the real capture is slow."], "members": [{"member": "(+3/+2)", "note": "It lies on site 4 of O's 4 kinds (2 Hf and 2 Zr at a mean 2.19 Å in the crystal). +3 is never the stable charge. Its own record has further notes. In La_Hf–N_O(+3), N has left its site. In La_Hf–N_O(+2), N has left its site."}, {"member": "(+2/+1)", "note": "It lies on site 4 of O's 4 kinds (2 Hf and 2 Zr at a mean 2.19 Å in the crystal). +1 is never the stable charge. Its own record has further notes. In La_Hf–N_O(+2), N has left its site. In La_Hf–N_O(+1), N has left its site. HSE06's, DD-r²SCAN's, HISS's and r²SCAN's rest on an extended curve.", "HSE06": 0.06, "DD-r²SCAN": 0.02, "HISS": 0.09, "r²SCAN": 0.04}, {"member": "(+1/0)", "note": "It lies on site 4 of O's 4 kinds (2 Hf and 2 Zr at a mean 2.19 Å in the crystal). +1 is never the stable charge. Its own record has further notes. In La_Hf–N_O(+1), N has left its site."}, {"member": "(0/-1)", "note": "It lies on site 4 of O's 4 kinds (2 Hf and 2 Zr at a mean 2.19 Å in the crystal). -1 is never the stable charge. Its own record has further notes. HSE06's, DD-r²SCAN's, HISS's and r²SCAN's rest on an extended curve.", "HSE06": 0.04, "DD-r²SCAN": 0.01, "HISS": 0.04, "r²SCAN": 0.03}, {"member": "(-1/-2)", "note": "It lies on site 4 of O's 4 kinds (2 Hf and 2 Zr at a mean 2.19 Å in the crystal). -1 is never the stable charge. Its own record has further notes."}]}, {"quantity": "the classical barrier to capturing a hole, in eV, where the level is in the gap and the curves give one under 2.5", "methods_and_checks": ["DFT, in supercells of 120 to 224 sites, with the screened hybrid HSE06, r²SCAN with 1/ε∞ of exact exchange (DD-r²SCAN), the middle-range hybrid HISS and plain r²SCAN. Each has its own band edges and its own curves, along the line between the two charges' minima. A small v is a vacancy. These missed their lab check: half of 16 in HSE06 were 0.12 to 2.3 eV where the measured activation energy is under 0.09, so a high one doesn't show that the real capture is slow."], "members": [{"member": "(+3/+2)", "note": "It lies on site 4 of O's 4 kinds (2 Hf and 2 Zr at a mean 2.19 Å in the crystal). +3 is never the stable charge. Its own record has further notes. In La_Hf–N_O(+3), N has left its site. In La_Hf–N_O(+2), N has left its site. DD-r²SCAN's rests on an extended curve.", "HSE06": 0.0, "DD-r²SCAN": 0.01, "HISS": 0.01, "r²SCAN": 0.09}, {"member": "(+2/+1)", "note": "It lies on site 4 of O's 4 kinds (2 Hf and 2 Zr at a mean 2.19 Å in the crystal). +1 is never the stable charge. Its own record has further notes. In La_Hf–N_O(+2), N has left its site. In La_Hf–N_O(+1), N has left its site.", "HSE06": 0.01, "DD-r²SCAN": 0.0, "HISS": 0.0}, {"member": "(+1/0)", "note": "It lies on site 4 of O's 4 kinds (2 Hf and 2 Zr at a mean 2.19 Å in the crystal). +1 is never the stable charge. Its own record has further notes. In La_Hf–N_O(+1), N has left its site.", "HSE06": 0.05, "r²SCAN": 0.0}, {"member": "(0/-1)", "note": "It lies on site 4 of O's 4 kinds (2 Hf and 2 Zr at a mean 2.19 Å in the crystal). -1 is never the stable charge. Its own record has further notes.", "HSE06": 0.0, "DD-r²SCAN": 0.01, "HISS": 0.01, "r²SCAN": 0.05}, {"member": "(-1/-2)", "note": "It lies on site 4 of O's 4 kinds (2 Hf and 2 Zr at a mean 2.19 Å in the crystal). -1 is never the stable charge. Its own record has further notes. HSE06's and DD-r²SCAN's rest on an extended curve."}]}]}